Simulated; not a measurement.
{"material": "ZrNi₂Ga on ZnO(0001)", "family": "contacts to zinc oxide and gallium oxide", "design": {"semiconductor": "ZnO", "face": "(0001)", "contact": "ZrNi2Ga"}, "name": "ZrNi₂Ga on ZnO(0001)", "semiconductor": "ZnO", "semiconductor_face": "(0001)", "contact": "ZrNi2Ga", "contact_structure": "relaxed from COD 1522464", "contact_space_group": "Fm-3m", "spin": "none, so any magnetic order is left out", "terminating_element": null, "segregated_element": null, "method": "Periodic cells of alternating semiconductor and contact, each with two interfaces and its own orientation of the contact, which takes the strain. The learned potential PET-MAD chose each cell's endings and arrangement. Our DFT code then relaxed all but the semiconductor's middle in r²SCAN (PAW, 480 eV). A barrier joins r²SCAN's Fermi level to the bulk's HSE06 band edges through the electrostatic potential in that middle, with spin–orbit coupling in the valence edge. It is the named face's, and the interface energy is the mean of that face's and the opposite one's. The interface energy is against the bulk semiconductor and the strained contact, whose strain energy is the learned potential's, at the chemical potentials given, which are in the middle of any range that is left free, and against the pure element for any added atoms. That with no reservoir has each cell at the potentials that favour it least, of those that the two crystals allow. A relaxation has settled once its forces are under 0.12 eV/Å and the next step promises under 0.03 eV, or once they are under 0.35 eV/Å and two steps have gained under 0.03 eV.", "check_against_measurements": {"summary": "This method failed its comparison with measurements on such contacts. Against published electron barriers of 28 contacts on ZnO and β-Ga₂O₃, it was 0.57 eV off (root mean square), and 0.28 eV too low on average. The difference between two contacts was 0.75 eV off, which is worse than the 0.25 eV of predicting none, as it makes barriers vary with the metal far more than measured ones do. Compounds and interface energies are unchecked. That comparison came before the search was made to favour stoichiometric faces, and a rerun of most of its cases was still worse than predicting none. The calculated gaps of ZnO and β-Ga₂O₃ are only 2.50 and 4.19 eV, against a measured 3.35 (as quoted in Allen's thesis, University of Canterbury, 2008) and 4.88 (as quoted by Mock et al., Physical Review B 96, 245205, 2017), so hole barriers are probably too low. So these values are this method's, and aren't known to be a real contact's.", "properties": {}}, "notes": ["on this polar face the barrier is rough, as the potential's slope in the semiconductor's middle is followed in a straight line to the face", "every interface is clean and at 0 K; the search lets the outer 3 to 4 Å of each crystal mix, which for a reactive metal can take up most or all of the contact, as that may be only 11 Å thick", "the search is short and can miss the lowest arrangement, and the barriers have no image lowering or band bending", "the k-mesh is shifted to leave out the zone's centre, so states at a band's very edge aren't sampled; a negative barrier means that the Fermi level lies in the band, and its size is rough", "VASP supplied the band edges' small steps from the k-mesh to the true extrema, and the spin–orbit shift", "in choosing the cells, any more or less O than a stoichiometric face has was priced at whichever end of the semiconductor's range of chemical potentials favours it least", "the search could add or remove outer atoms, so the element that meets the contact needn't be the one that usually ends this face"], "caution": "Some of these results are doubtful; see the notes after them.", "electron_barrier_eV": -0.79, "hole_barrier_eV": 3.29, "hse06_band_gap_eV": 2.5, "interface_energy_J_per_m2": -1.79, "interface_energy_with_no_reservoir_J_per_m2": 0.29, "values_are": "means over the cells", "cells_without_a_result": 0, "barrier_standard_error_eV": 0.27, "barrier_standard_error_is": "from the 0.27 eV by which such a contact's cells usually scatter", "chemical_potentials_against_the_elements_eV": {"Zn": -1.64, "O": -1.64, "Zr": -0.72, "Ni": -0.36, "Ga": -0.72}, "cells": [{"contact_face": "(111)", "contact_strains_percent": [-0.1, -0.1], "area_angstrom2": 63.6, "formula": "Ga12Ni25O62Zn57Zr18", "electron_barrier_eV": -0.79, "hole_barrier_eV": 3.29, "interface_energy_J_per_m2": -1.79, "rough_electron_barrier_at_the_opposite_face_eV": -0.06, "depth_of_the_deepest_atom_whose_bonding_differs_from_the_bulks_angstrom": 5.1, "k_mesh": [4, 4, 1], "largest_force_eV_per_angstrom": 0.091, "relaxation_settled": true, "thickest_mixed_layer_angstrom": 2.2, "contact_atoms": 55, "contact_atoms_over_3.6_angstrom_from_the_semiconductors": 25, "structure_from_the_learned_potential": {"lattice_angstrom": [[-1.619, 8.415, 0.0], [-6.478, -5.61, 0.0], [-2.635, 2.316, 35.419]], "species": ["Ga", "Ga", "Ga", "Ga", "Ni", "Ni", "Ni", "Ni", "Zr", "Zr", "Zr", "Zr", "O", "O", "Ni", "O", "Zn", "O", "O", "O", "O", "Zn", "Zr", "Zn", "Zn", "Zn", "Zn", "Zn", "O", "O", "O", "O", "O", "O", "O", "Zn", "Zn", "Zn", "Zn", "Zn", "Zn", "Zn", "O", "O", "O", "O", "O", "O", "O", "Zn", "Zn", "Zn", "Zn", "Zn", "Zn", "Zn", "O", "O", "O", "O", "O", "O", "O", "Zn", "Zn", "Zn", "Zn", "Zn", "Zn", "Zn", "O", "O", "O", "O", "O", "O", "O", "Zn", "Zn", "Zn", "Zn", "Zn", "Zn", "Zn", "O", "O", "O", "O", "O", "O", "O", "Zn", "Zn", "Zn", "Zn", "Zn", "Zn", "Zn", "O", "O", "O", "O", "O", "O", "O", "Zn", "Zn", "Zn", "Zn", "Zn", "Zn", "Zn", "Zn", "Zn", "Zn", "Zn", "Zn", "O", "O", "O", "Zn", "O", "Zn", "O", "O", "Zn", "O", "Zr", "O", "O", "O", "O", "Zr", "Zr", "O", "O", "Zr", "Zr", "Ni", "Ni", "Ni", "Ni", "Ni", "Ni", "Ga", "Ga", "Ga", "Ga", "Ni", "Ni", "Zr", "Zr", "Zr", "Zr", "Ni", "Ni", "Ni", "Ni", "Ga", "Ga", "Ga", "Ga", "Ni", "Ni", "Ni", "Ni", "Zr", "Zr", "Zr", "Zr", "Ni", "Ni", "Ni", "Ni"], "cartesian_positions_angstrom": [[-7.319, -1.155, -15.165], [-4.057, 1.692, -15.043], [-3.235, -2.573, -14.744], [-6.481, -5.347, -14.658], [-1.675, 2.194, -14.43], [-5.78, 3.676, -14.017], [-4.826, -0.712, -13.984], [-2.492, 6.381, -13.834], [-6.09, -2.682, -12.818], [-3.222, 3.773, -12.772], [-6.107, 0.989, -12.633], [-2.595, 0.411, -12.538], [-1.621, 2.37, -12.526], [-1.575, 5.269, -12.412], [-3.448, -2.279, -12.275], [-4.124, 1.716, -11.985], [-6.149, 3.769, -11.714], [-6.48, -2.25, -10.724], [-6.09, 0.387, -10.619], [-1.854, 0.664, -10.585], [-3.05, 3.778, -10.618], [-4.659, -1.224, -10.353], [-1.344, 4.845, -10.288], [-4.626, 5.079, -10.145], [-6.518, -4.163, -10.082], [-3.07, 7.217, -10.088], [-3.334, 1.902, -10.066], [-6.807, 2.148, -9.928], [-4.824, -0.976, -8.336], [-1.554, 4.693, -8.23], [-4.824, 4.708, -8.219], [-3.302, 1.878, -8.153], [-6.517, -3.774, -8.145], [-6.488, 1.889, -8.03], [-1.637, -0.939, -8.06], [-4.872, -2.817, -7.574], [-3.273, -0.022, -7.533], [-1.641, 2.783, -7.515], [-4.877, 2.877, -7.484], [-6.342, -0.004, -7.517], [-3.221, 5.609, -7.474], [-0.05, -0.003, -7.401], [-4.858, -2.802, -5.602], [-6.462, -0.014, -5.571], [-3.256, 0.005, -5.566], [-4.857, 2.818, -5.534], [-0.005, 0.003, -5.467], [-1.624, 2.812, -5.569], [-3.23, 5.599, -5.534], [-6.473, -3.719, -4.894], [-1.605, 4.674, -4.892], [-4.851, -0.951, -4.892], [-6.468, 1.857, -4.894], [-1.645, -0.936, -4.892], [-3.241, 1.869, -4.898], [-4.871, 4.685, -4.892], [-6.478, -3.74, -2.929], [-1.619, 4.675, -2.929], [-4.858, -0.935, -2.929], [-6.478, 1.87, -2.929], [-1.619, -0.935, -2.929], [-3.239, 1.87, -2.929], [-4.858, 4.675, -2.929], [-4.858, -2.805, -2.296], [-6.478, 0.0, -2.296], [-3.239, 0.0, -2.296], [-4.858, 2.805, -2.296], [0.0, 0.0, -2.296], [-1.619, 2.805, -2.296], [-3.239, 5.61, -2.296], [-4.858, -2.805, -0.316], [-6.478, 0.0, -0.316], [-3.239, 0.0, -0.316], [-4.858, 2.805, -0.316], [0.0, 0.0, -0.316], [-1.619, 2.805, -0.316], [-3.239, 5.61, -0.316], [-6.478, -3.74, 0.316], [-1.619, 4.675, 0.316], [-4.858, -0.935, 0.316], [-6.478, 1.87, 0.316], [-1.619, -0.935, 0.316], [-3.239, 1.87, 0.316], [-4.858, 4.675, 0.316], [-6.478, -3.74, 2.296], [-1.619, 4.675, 2.296], [-4.858, -0.935, 2.296], [-6.478, 1.87, 2.296], [-1.619, -0.935, 2.296], [-3.239, 1.87, 2.296], [-4.858, 4.675, 2.296], [-4.858, -2.805, 2.929], [-6.478, 0.0, 2.929], [-3.239, 0.0, 2.929], [-4.858, 2.805, 2.929], [0.0, 0.0, 2.929], [-1.619, 2.805, 2.929], [-3.239, 5.61, 2.929], [-4.829, -2.767, 4.949], [-6.451, -0.037, 4.928], [-3.276, 0.01, 4.922], [-4.864, 2.84, 4.928], [-0.03, -0.006, 4.96], [-1.608, 2.817, 4.908], [-3.249, 5.569, 4.936], [-6.474, -3.708, 5.46], [-1.607, 4.664, 5.534], [-4.846, -0.92, 5.727], [-6.472, 1.842, 5.421], [-1.68, -0.969, 5.451], [-3.219, 1.887, 5.478], [-4.853, 4.686, 5.673], [-1.583, 2.805, 8.205], [-4.863, 3.001, 7.728], [-0.078, -0.071, 7.691], [-6.205, -0.143, 7.818], [-3.465, -0.022, 7.876], [-1.744, -1.013, 7.501], [-6.444, -3.752, 7.516], [-1.549, 4.686, 7.553], [-4.601, -3.044, 7.719], [-3.21, 1.926, 7.48], [-3.387, 5.453, 7.928], [-6.497, 1.816, 7.464], [-4.41, -2.351, 9.57], [-3.63, 2.102, 10.741], [-3.422, 4.884, 9.852], [-6.629, 1.825, 10.849], [-2.963, 0.286, 9.98], [-5.137, 2.757, 9.695], [-6.448, -0.205, 10.246], [-5.688, -4.617, 10.659], [-4.489, -0.765, 10.781], [-5.242, 4.629, 10.729], [-2.175, 7.048, 10.957], [-1.657, 2.724, 10.279], [-1.85, 4.724, 11.113], [-1.176, 0.731, 11.153], [-3.45, 6.733, 12.494], [-2.506, 2.635, 12.732], [-6.04, -0.231, 12.817], [-6.799, 3.887, 12.731], [-4.236, -2.116, 12.978], [-5.0, 2.047, 12.824], [-3.467, 0.213, 13.444], [-6.626, -2.581, 13.455], [-4.26, 4.404, 13.445], [-7.435, 1.646, 13.725], [-1.852, 4.918, 13.791], [-1.045, 0.675, 13.732], [-3.557, 6.78, 15.071], [-6.617, 4.05, 15.183], [-2.635, 2.502, 15.137], [-5.781, -0.34, 15.234], [-6.686, -2.614, 16.243], [-3.428, 0.205, 16.298], [-7.504, 1.612, 16.223], [-4.145, 4.455, 16.041], [-1.017, 0.631, 16.958], [-4.235, -2.104, 17.153], [-1.794, 4.914, 16.978], [-5.1, 2.044, 16.925], [-3.404, 6.739, 17.665], [-6.795, 3.986, 17.739], [-2.617, 2.514, 17.618], [-5.866, -0.303, 17.862], [-4.269, 4.273, 18.616], [-7.416, 1.656, 18.843], [-3.457, 0.366, 18.924], [-6.803, -2.625, 18.842], [-1.02, 0.683, 20.235], [-4.312, -2.07, 19.92], [-1.858, 4.927, 19.922], [-5.046, 2.064, 20.377]]}, "structure_relaxed_in_r2scan": {"lattice_angstrom": [[-1.619, 8.415, 0.0], [-6.478, -5.61, 0.0], [-2.59, 2.288, 35.41]], "species": ["Ga", "Ga", "Ga", "Ga", "Ni", "Ni", "Ni", "Ni", "Zr", "Zr", "Zr", "Zr", "O", "O", "Ni", "O", "Zn", "O", "O", "O", "O", "Zn", "Zr", "Zn", "Zn", "Zn", "Zn", "Zn", "O", "O", "O", "O", "O", "O", "O", "Zn", "Zn", "Zn", "Zn", "Zn", "Zn", "Zn", "O", "O", "O", "O", "O", "O", "O", "Zn", "Zn", "Zn", "Zn", "Zn", "Zn", "Zn", "O", "O", "O", "O", "O", "O", "O", "Zn", "Zn", "Zn", "Zn", "Zn", "Zn", "Zn", "O", "O", "O", "O", "O", "O", "O", "Zn", "Zn", "Zn", "Zn", "Zn", "Zn", "Zn", "O", "O", "O", "O", "O", "O", "O", "Zn", "Zn", "Zn", "Zn", "Zn", "Zn", "Zn", "O", "O", "O", "O", "O", "O", "O", "Zn", "Zn", "Zn", "Zn", "Zn", "Zn", "Zn", "Zn", "Zn", "Zn", "Zn", "Zn", "O", "O", "O", "Zn", "O", "Zn", "O", "O", "Zn", "O", "Zr", "O", "O", "O", "O", "Zr", "Zr", "O", "O", "Zr", "Zr", "Ni", "Ni", "Ni", "Ni", "Ni", "Ni", "Ga", "Ga", "Ga", "Ga", "Ni", "Ni", "Zr", "Zr", "Zr", "Zr", "Ni", "Ni", "Ni", "Ni", "Ga", "Ga", "Ga", "Ga", "Ni", "Ni", "Ni", "Ni", "Zr", "Zr", "Zr", "Zr", "Ni", "Ni", "Ni", "Ni"], "cartesian_positions_angstrom": [[-7.334, -1.161, -15.171], [-4.086, 1.684, -15.044], [-3.273, -2.575, -14.756], [-6.521, -5.342, -14.755], [-1.711, 2.206, -14.414], [-5.867, 3.718, -13.945], [-4.845, -0.717, -13.975], [-2.57, 6.403, -13.815], [-6.071, -2.718, -12.89], [-3.179, 3.835, -12.808], [-6.113, 0.947, -12.646], [-2.629, 0.437, -12.568], [-1.637, 2.394, -12.496], [-1.58, 5.304, -12.371], [-3.473, -2.283, -12.269], [-4.166, 1.736, -11.988], [-6.086, 3.772, -11.626], [-6.43, -2.306, -10.721], [-6.105, 0.404, -10.603], [-1.871, 0.644, -10.6], [-3.074, 3.794, -10.6], [-4.639, -1.244, -10.391], [-1.311, 4.783, -10.307], [-4.557, 5.156, -10.131], [-6.534, -4.188, -10.054], [-3.022, 7.23, -10.04], [-3.342, 1.899, -10.096], [-6.945, 2.08, -9.931], [-4.826, -0.976, -8.348], [-1.538, 4.671, -8.235], [-4.802, 4.72, -8.206], [-3.303, 1.877, -8.177], [-6.509, -3.773, -8.117], [-6.48, 1.888, -8.023], [-1.644, -0.927, -8.005], [-4.855, -2.81, -7.587], [-3.286, -0.019, -7.54], [-1.645, 2.772, -7.52], [-4.876, 2.882, -7.511], [-6.344, -0.004, -7.527], [-3.19, 5.613, -7.48], [-0.034, -0.011, -7.393], [-4.855, -2.802, -5.598], [-6.462, -0.017, -5.57], [-3.264, 0.009, -5.557], [-4.855, 2.821, -5.541], [-0.002, 0.003, -5.45], [-1.628, 2.809, -5.566], [-3.223, 5.596, -5.527], [-6.47, -3.716, -4.902], [-1.602, 4.672, -4.896], [-4.852, -0.952, -4.897], [-6.461, 1.857, -4.903], [-1.648, -0.934, -4.903], [-3.246, 1.872, -4.902], [-4.866, 4.686, -4.901], [-6.478, -3.74, -2.929], [-1.619, 4.675, -2.929], [-4.858, -0.935, -2.929], [-6.478, 1.87, -2.929], [-1.619, -0.935, -2.929], [-3.239, 1.87, -2.929], [-4.858, 4.675, -2.929], [-4.858, -2.805, -2.296], [-6.478, 0.0, -2.296], [-3.239, 0.0, -2.296], [-4.858, 2.805, -2.296], [0.0, 0.0, -2.296], [-1.619, 2.805, -2.296], [-3.239, 5.61, -2.296], [-4.858, -2.805, -0.316], [-6.478, 0.0, -0.316], [-3.239, 0.0, -0.316], [-4.858, 2.805, -0.316], [0.0, 0.0, -0.316], [-1.619, 2.805, -0.316], [-3.239, 5.61, -0.316], [-6.478, -3.74, 0.316], [-1.619, 4.675, 0.316], [-4.858, -0.935, 0.316], [-6.478, 1.87, 0.316], [-1.619, -0.935, 0.316], [-3.239, 1.87, 0.316], [-4.858, 4.675, 0.316], [-6.478, -3.74, 2.296], [-1.619, 4.675, 2.296], [-4.858, -0.935, 2.296], [-6.478, 1.87, 2.296], [-1.619, -0.935, 2.296], [-3.239, 1.87, 2.296], [-4.858, 4.675, 2.296], [-4.858, -2.805, 2.929], [-6.478, 0.0, 2.929], [-3.239, 0.0, 2.929], [-4.858, 2.805, 2.929], [0.0, 0.0, 2.929], [-1.619, 2.805, 2.929], [-3.239, 5.61, 2.929], [-4.808, -2.795, 4.933], [-6.44, -0.051, 4.919], [-3.278, -0.017, 4.934], [-4.859, 2.843, 4.917], [-0.019, -0.013, 4.947], [-1.6, 2.794, 4.902], [-3.254, 5.572, 4.918], [-6.449, -3.718, 5.473], [-1.618, 4.659, 5.512], [-4.851, -0.944, 5.699], [-6.458, 1.834, 5.419], [-1.659, -0.976, 5.474], [-3.228, 1.876, 5.469], [-4.848, 4.69, 5.755], [-1.598, 2.783, 8.17], [-4.859, 3.054, 7.738], [0.007, -0.028, 7.771], [-6.324, -0.117, 7.953], [-3.284, -0.004, 7.994], [-1.649, -1.013, 7.516], [-6.407, -3.715, 7.505], [-1.586, 4.66, 7.503], [-4.883, -2.441, 7.81], [-3.237, 1.889, 7.459], [-3.396, 5.428, 7.952], [-6.458, 1.805, 7.434], [-4.47, -2.243, 9.713], [-3.61, 2.206, 10.712], [-3.425, 4.896, 9.865], [-6.665, 1.832, 10.81], [-2.984, 0.323, 9.978], [-5.17, 2.804, 9.663], [-6.437, -0.152, 10.047], [-5.71, -4.586, 10.694], [-4.463, -0.666, 11.006], [-5.28, 4.667, 10.75], [-2.204, 7.093, 10.96], [-1.608, 2.729, 10.15], [-1.816, 4.671, 11.081], [-1.204, 0.779, 11.2], [-3.564, 6.7, 12.451], [-2.555, 2.593, 12.788], [-6.087, -0.184, 12.86], [-6.825, 3.894, 12.734], [-4.297, -2.097, 13.094], [-4.991, 2.04, 12.742], [-3.482, 0.267, 13.614], [-6.674, -2.553, 13.549], [-4.311, 4.371, 13.49], [-7.429, 1.664, 13.721], [-1.895, 4.93, 13.694], [-1.034, 0.695, 13.817], [-3.498, 6.759, 15.052], [-6.652, 3.999, 15.199], [-2.653, 2.571, 15.223], [-5.845, -0.293, 15.293], [-6.68, -2.61, 16.265], [-3.422, 0.234, 16.283], [-7.496, 1.659, 16.257], [-4.219, 4.508, 16.063], [-1.026, 0.649, 17.001], [-4.249, -2.105, 17.129], [-1.804, 4.902, 17.038], [-5.082, 2.03, 17.058], [-3.424, 6.737, 17.627], [-6.736, 3.953, 17.734], [-2.606, 2.495, 17.726], [-5.884, -0.347, 17.874], [-4.256, 4.334, 18.622], [-7.452, 1.633, 18.839], [-3.45, 0.276, 18.939], [-6.737, -2.647, 18.867], [-1.026, 0.658, 20.215], [-4.294, -2.097, 19.94], [-1.83, 4.885, 19.881], [-5.04, 2.051, 20.293]]}}], "notes_on_the_results": {"notes": ["in cell 1 one or more of the contact's atoms have at least four O neighbours, as in their oxide, which the mixed layer's thickness can miss; the barrier is that of this reacted interface", "at electron barriers under 0.37 eV the Fermi level is inside r²SCAN's own conduction band, whose electrons may hold the barrier up", "in its cell the two crystals have mixed, so the interface isn't abrupt: the barrier there is that of the mixed layer found, and not of the contact's own crystal and face, and the interface energy includes the heat of that reaction, as far as this thin cell and short search let it go", "the search could add or remove atoms at the chemical potentials given, as if from a reservoir, and the interface energy includes what that gained; had the two crystals been their only source, with pure elements left over, the same cells would give 0.29 J/m², or less if those elements reacted in turn"]}, "run_times": ["structure search with the learned potential PET-MAD (174 atoms): 876 s on 16 vCPUs (AMD EPYC).", "r²SCAN relaxation in our DFT code (174 atoms): 448 s on 16 vCPUs (AMD EPYC).", "r²SCAN single point in our DFT code (174 atoms): 1,709 s on 16 vCPUs (Intel Xeon)."]}